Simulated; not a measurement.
{"formula": "Li2CaMg10", "space_group": "Fmmm", "property": "electric field gradients and quadrupole couplings", "method": {"name": "r²SCAN", "program": "dft", "known_error": "In our tests on 74 crystals, 83 quadrupole couplings of various elements lay typically 10% from the measured ones, and within 25% four times in five, though small ones can be far off."}, "notes": ["The gradients are for atoms at rest. Vzz is the tensor's principal value of largest size. A coupling is the size of eQVzz/h, for the isotope's tabulated quadrupole moment Q (Stone, IAEA, INDC(NDS)-0833, 2021). A site's number counts its element's sites in the structure's order."], "caution": "Some of these results are doubtful; see the notes after them.", "values": {"sites": {"Li": {"Vzz_1e21_V_per_m2": -0.02}, "Ca": {"Vzz_1e21_V_per_m2": null}, "Mg1": {"Vzz_1e21_V_per_m2": -0.58, "asymmetry": 0.46, "Vzz_axis": "at 31° to its shortest bond (to Mg)", "isotope": "25Mg", "quadrupole_coupling_size_MHz": 2.79, "highest_NQR_line_MHz": 0.806}, "Mg2": {"Vzz_1e21_V_per_m2": -0.67, "asymmetry": 0.13, "Vzz_axis": "at 33° to its shortest bond (to Li)", "isotope": "25Mg", "quadrupole_coupling_size_MHz": 3.2, "highest_NQR_line_MHz": 0.958}, "Mg3": {"Vzz_1e21_V_per_m2": -0.41, "asymmetry": 0.06, "Vzz_axis": "towards a neighbouring Mg", "isotope": "25Mg", "quadrupole_coupling_size_MHz": 1.95, "highest_NQR_line_MHz": 0.584}}}, "structure": {"cell": {"a": 5.77, "b": 14.436, "c": 14.736}, "sites": [["Li", "8d", 0.25, 0, 0.25], ["Ca", "4a", 0, 0, 0], ["Mg", "8e", 0.25, 0.25, 0], ["Mg", "16m", 0, 0.1056, 0.3892], ["Mg", "16m", 0, 0.175, 0.1778]], "relaxed_in": "r²SCAN", "starting_structure": "a calculated one from the Alexandria database"}, "ground_state": {"method": "r²SCAN", "program": "dft", "energy_above_hull_meV_per_atom": 27, "magnetic_order": "none"}, "notes_on_the_results": {"notes": ["In 10²¹ V/m², Vzz comes out as +0.24 (asymmetry 0.64) at Ca. That isn't given as a value, since it changes much with the k-points.", "At Mg1, a coarser mesh of k-points changes the gradient by 5%.", "At Mg3, a coarser mesh of k-points changes the gradient by 7%.", "At Li, a coarser mesh of k-points may change the gradient by up to a quarter, or by 0.04 × 10²¹ V/m² where it is small.", "At Li the asymmetry comes out as 0.30, and 7Li's coupling and highest NQR line as 0.023 and 0.012 MHz. Only Vzz is given as a value, and it shows only that the gradient is near zero, since in a metal so small a one may be mostly the k-mesh's noise."]}, "run_times": {"this_property": ["r²SCAN single point with electric field gradients, 2 runs (13 atoms): 13 s (320 k-points) and 24 s (768 k-points) on 16 vCPUs (Intel Xeon)."]}}